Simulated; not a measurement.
{"formula": "Ba10TiRu4O20", "space_group": "Fmm2", "property": "electric field gradients and quadrupole couplings", "method": {"name": "r²SCAN", "program": "dft", "known_error": "In our tests on 74 crystals, none a known magnet or with a U, 83 quadrupole couplings lay typically 10% from the measured ones, but small ones can be far off, and in four salts with nearly degenerate d orbitals Fe's Mössbauer splittings were mostly 1.6 to 3 times too large."}, "notes": ["The gradients are for atoms at rest. Vzz is the tensor's principal value of largest size. A coupling is the size of eQVzz/h, for the isotope's tabulated quadrupole moment Q (Stone, IAEA, INDC(NDS)-0833, 2021). A site's number counts its element's sites in the structure's order.", "The gradients are those of the magnetic state, whose order, uneven filling of the orbitals or slight distortion can give a site a gradient or an asymmetry that the structure's symmetry forbids. Where it makes a site's atoms differ, the largest is given. An NQR line leaves out the hyperfine field of that order, which would split it.", "The remaining notes are on the crystal's structure and ground state.", "Without a U, r²SCAN can turn an insulating oxide or halide with moments into a metal.", "r²SCAN can give a metal moments that are too large, or that the real one lacks, and can choose the wrong order."], "caution": "The crystal's structure or ground state is in some doubt; see the notes after the results.", "values": {"sites": {"Ba1": {"Vzz_1e21_V_per_m2": -0.65, "asymmetry": 0.0, "isotope": "137Ba", "quadrupole_coupling_size_MHz": 3.74, "highest_NQR_line_MHz": 1.87}, "Ba2": {"Vzz_1e21_V_per_m2": -0.82, "asymmetry": 0.17, "isotope": "137Ba", "quadrupole_coupling_size_MHz": 4.67, "highest_NQR_line_MHz": 2.34}, "Ba3": {"Vzz_1e21_V_per_m2": -0.52, "asymmetry": 0.09, "isotope": "137Ba", "quadrupole_coupling_size_MHz": 2.97, "highest_NQR_line_MHz": 1.49}, "Ba4": {"Vzz_1e21_V_per_m2": -0.57, "asymmetry": 0.08, "isotope": "137Ba", "quadrupole_coupling_size_MHz": 3.27, "highest_NQR_line_MHz": 1.64}, "Ba5": {"Vzz_1e21_V_per_m2": -0.54, "asymmetry": 0.09, "isotope": "137Ba", "quadrupole_coupling_size_MHz": 3.06, "highest_NQR_line_MHz": 1.53}, "Ti": {"Vzz_1e21_V_per_m2": -3.47, "asymmetry": 0.12, "Vzz_axis": "along b (towards a neighbouring O)", "isotope": "49Ti", "quadrupole_coupling_size_MHz": 20.8, "highest_NQR_line_MHz": 4.44}, "Ru1": {"Vzz_1e21_V_per_m2": -6.41, "asymmetry": 0.02, "isotope": "101Ru", "quadrupole_coupling_size_MHz": 71.3, "highest_NQR_line_MHz": 21.4}, "Ru2": {"Vzz_1e21_V_per_m2": -6.26, "asymmetry": 0.03, "isotope": "101Ru", "quadrupole_coupling_size_MHz": 69.7, "highest_NQR_line_MHz": 20.9}, "O1": {"Vzz_1e21_V_per_m2": 0.68, "asymmetry": 0.3, "isotope": "17O", "quadrupole_coupling_size_MHz": 0.42, "highest_NQR_line_MHz": 0.124}, "O2": {"Vzz_1e21_V_per_m2": 6.89, "asymmetry": 0.0, "isotope": "17O", "quadrupole_coupling_size_MHz": 4.27, "highest_NQR_line_MHz": 1.28}, "O3": {"Vzz_1e21_V_per_m2": 6.87, "asymmetry": 0.0, "isotope": "17O", "quadrupole_coupling_size_MHz": 4.25, "highest_NQR_line_MHz": 1.28}, "O4": {"Vzz_1e21_V_per_m2": 6.91, "asymmetry": 0.0, "isotope": "17O", "quadrupole_coupling_size_MHz": 4.28, "highest_NQR_line_MHz": 1.28}, "O5": {"Vzz_1e21_V_per_m2": 6.91, "asymmetry": 0.0, "isotope": "17O", "quadrupole_coupling_size_MHz": 4.28, "highest_NQR_line_MHz": 1.28}, "O6": {"Vzz_1e21_V_per_m2": 2.18, "asymmetry": 0.68, "isotope": "17O", "quadrupole_coupling_size_MHz": 1.35, "highest_NQR_line_MHz": 0.377}, "O7": {"Vzz_1e21_V_per_m2": 10.5, "asymmetry": 0.01, "isotope": "17O", "quadrupole_coupling_size_MHz": 6.51, "highest_NQR_line_MHz": 1.95}, "O8": {"Vzz_1e21_V_per_m2": 10.5, "asymmetry": 0.01, "isotope": "17O", "quadrupole_coupling_size_MHz": 6.52, "highest_NQR_line_MHz": 1.96}}}, "structure": {"cell": {"a": 5.665, "b": 66.836, "c": 5.667}, "sites": [["Ba", "8c", 0, 0.0289, 0.0019], ["Ba", "8c", 0, 0.0709, 0.4999], ["Ba", "8c", 0, 0.129, 0.5], ["Ba", "8c", 0, 0.171, 1], ["Ba", "8c", 0, 0.229, 1], ["Ti", "4a", 0, 0, 0.5107], ["Ru", "8c", 0, 0.1, 1], ["Ru", "8c", 0, 0.2, 0.5], ["O", "8c", 0, 0.0296, 0.4933], ["O", "8c", 0, 0.0694, 1], ["O", "8c", 0, 0.1306, 1], ["O", "8c", 0, 0.1694, 0.5], ["O", "8c", 0, 0.2306, 0.5], ["O", "8d", 0.247, 0, 0.7425], ["O", "16e", 0.25, 0.0999, 0.25], ["O", "16e", 0.25, 0.2, 0.25]], "relaxed_in": "r²SCAN", "starting_structure": "a guess, made by putting other elements into another crystal's structure, and relaxing or resizing it with learned potentials"}, "ground_state": {"method": "r²SCAN", "program": "dft", "energy_above_hull_meV_per_atom": 3, "magnetic_order": "ferromagnetic", "kind_of_order_is_decided_in_this_method": false}, "notes_on_the_results": {"notes": ["At Ba1, Ba2, Ba3, Ba4, Ba5, Ru1, Ru2, O1, O2, O3, O4, O5, O6, O7 and O8, a coarser mesh of k-points may change the gradient by up to a quarter, or by 0.04 × 10²¹ V/m² where it is small.", "The remaining notes are on the crystal's structure and ground state.", "The magnetic order is undecided, since the lowest states are too close to rank with confidence.", "The ground state leaves out spin–orbit coupling, which is strong on Ru, and can change or remove the moments, and with them the order and any gap."]}, "run_times": {"this_property": ["r²SCAN single point with electric field gradients, 2 runs (35 atoms, spin-polarised): 2.9 min (99 k-points) and 5.5 min (180 k-points) on 16 vCPUs (AMD EPYC)."]}}